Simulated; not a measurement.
{"formula": "La2Pd3Zn4Sn", "space_group": "P-4m2", "property": "orbital make-up of the electronic states", "method": {"name": "r²SCAN, with Löwdin's projections of the states", "program": "our DFT code", "known_error": "In our tests on 61 crystals, our DFT code and VASP agreed within 0.05 eV on a centre and 1 point on a share nine times in ten, but another choice of orbitals often changes a share by 10 to 60% of itself, and typically moves a centre by 0.1 eV, or by 0.3 for an early metal's d and 0.7 for a metal's p."}, "notes": ["Our DFT code projects the states on free atoms' orbitals, made orthogonal by Löwdin's method, and our own script averages over energy, so counts and shares are approximate.", "A shell's centre is the mean energy of the middle 80% of its filled states, over all its element's atoms, and its marks are the means around their 10% and 90% points. Its count includes its share of the bonds, so a formally empty shell has one too.", "In our tests against measurement (in arXiv:1505.05245 and arXiv:2007.11150), r²SCAN put the d states of Zn and Cd 1.6 to 3.2 eV too high.", "Energies are from the Fermi level, and states are counted down to −12 eV, or −17 for La 5d, Zn 3d, Sn 5s and Sn 5p. A shell may have gaps between its marks, so its centre is a mean and needn't be a level. Weight in a distant band can pull a mark far out, and the centre too.", "Densities of states are of both spins, and are converged to about 5%, except beside narrow peaks and in dips. Those at the Fermi level are averaged over about 0.1 eV, so beside a steep edge they take in its tail.", "The rest of the states lies in shells that aren't named, such as most elements' outer s, or in no orbital, as between the atoms. Most metals' empty p shells aren't projected on, so their neighbours' counts and shares take in part of that weight.", "The d shell of La is wide enough to take in part of the neighbours' states, so its weight in the filled states and at the Fermi level can be too high.", "The f shell of La is empty in the free atom, so its count is mixed in from other states, and its weight in the filled states and at the Fermi level depends much on the projection.", "These states are calculated without spin–orbit coupling, which would split Sn 5p."], "values": {"filled_shells": {"La 5d": {"electrons_per_atom": 2.3, "centre_eV": -2.37, "lower_mark_eV": -6.0, "upper_mark_eV": -0.3}, "La 4f": {"electrons_per_atom": 0.2, "centre_eV": -1.75, "lower_mark_eV": -4.7, "upper_mark_eV": -0.2}, "Pd 4d": {"electrons_per_atom": 9.5, "centre_eV": -3.21, "lower_mark_eV": -4.6, "upper_mark_eV": -2.1}, "Zn 3d": {"electrons_per_atom": 10.0, "centre_eV": -7.42, "lower_mark_eV": -7.6, "upper_mark_eV": -7.1}, "Sn 5s": {"electrons_per_atom": 1.5, "centre_eV": -7.69, "lower_mark_eV": -9.5, "upper_mark_eV": -2.3}, "Sn 5p": {"electrons_per_atom": 3.3, "centre_eV": -3.0, "lower_mark_eV": -6.2, "upper_mark_eV": -0.6}}, "states_at_the_fermi_level_per_eV_per_atom": 0.56, "mean_states_per_eV_per_atom_in_ranges_from_the_fermi_level": {"−1.5 to 0 eV": 0.42, "−0.3 to 0 eV": 0.46, "0 to 0.3 eV": 0.59, "0 to 1.5 eV": 0.56}, "shares_at_the_fermi_level_percent": {"La 5d": 38, "Pd 4d": 9, "Sn 5p": 8, "La 4f": 4, "Sn 5s": 1, "Zn 3d": 1, "the rest": 39}, "states_at_the_fermi_level_per_eV_per_atom_of_its_element": {"La 5d": 1.06, "La 4f": 0.11, "Pd 4d": 0.17, "Zn 3d": 0.009, "Sn 5s": 0.046, "Sn 5p": 0.47}}, "structure": {"cell": {"a": 4.263, "c": 11.063}, "sites": [["La", "2g", 0, 0.5, 0.2571], ["Pd", "1a", 0, 0, 0], ["Pd", "2g", 0, 0.5, 0.6276], ["Zn", "1c", 0.5, 0.5, 0.5], ["Zn", "1d", 0, 0, 0.5], ["Zn", "2g", 0, 0.5, 0.8557], ["Sn", "1b", 0.5, 0.5, 0]], "relaxed_in": "r²SCAN", "starting_structure": "a calculated one from the Alexandria database"}, "ground_state": {"method": "r²SCAN", "program": "our DFT code", "energy_above_hull_meV_per_atom": 70, "magnetic_order": "none"}, "notes_on_the_results": {"notes": ["Within 1.5 eV of the Fermi level the density of states, per eV and atom and averaged over about 0.1 eV, is highest (0.71) at +0.55 eV. Within 1.5 eV of the Fermi level it is lowest (0.35) at −1.15 eV."]}, "run_times": {"this_property": ["Our DFT code, r²SCAN single point with density of states (10 atoms, 256 k-points, 1,536-point k-mesh for the density of states): 39 s on 16 vCPUs (AMD EPYC)."]}}